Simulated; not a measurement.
{"formula": "CaPb2Br6", "space_group": "R-3m", "property": "spin–orbit splittings at the band edges", "method": {"name": "r²SCAN with spin–orbit coupling", "program": "dft", "known_error": "In our tests on 11 semiconductors with no atom heavier than tellurium, r²SCAN's split-off energies were typically 5% under the measured ones (in Carrier and Wei, arXiv:cond-mat/0403409), while its gaps are usually too narrow, and its spin splittings have had only one test against measurement (Sakano et al., arXiv:1205.3005)."}, "notes": ["The bands, and so the gap, were made self-consistent with spin–orbit coupling, with no atom moved.", "The crystal has an inversion, which with time reversal keeps every level twofold, so no band's spins are split.", "The remaining notes are on the crystal's structure and ground state.", "Without spin–orbit coupling, the gap in r²SCAN+rVV10 of a halide of Tl or Pb is typically about 10% too narrow.", "With spin–orbit coupling a gap in r²SCAN+rVV10 is usually too narrow, so it needn't be nearer the real one than the gap without."], "values": {"r²SCAN_gap_without_the_coupling_eV": 3.08, "r²SCAN_gap_with_the_coupling_eV": 2.51, "valence_top_at": "Γ", "conduction_bottom_at": "Γ", "valence_spin_splitting_meV": 0, "valence_spin_splitting_coefficient_α_eV_Å": 0, "conduction_spin_splitting_meV": 0, "conduction_spin_splitting_coefficient_α_eV_Å": 0}, "structure": {"cell": {"a": 4.336, "c": 56.617}, "sites": [["Ca", "3a", 0, 0, 0], ["Pb", "6c", 0, 0, 0.4435], ["Br", "6c", 0, 0, 0.0799], ["Br", "6c", 0, 0, 0.1929], ["Br", "6c", 0, 0, 0.3068]], "relaxed_in": "r²SCAN+rVV10", "starting_structure": "a calculated one, made by putting other elements into a structure from the Materials Project or the Crystallography Open Database and relaxing it with the learned potential PET-OMat"}, "ground_state": {"method": "r²SCAN+rVV10", "program": "dft", "energy_above_hull_meV_per_atom": 31, "magnetic_order": "none"}, "notes_on_the_results": {"notes": ["Without the coupling, neither edge is a threefold level that lies clear of the other bands, so no split-off energy is given.", "The remaining notes are on the crystal's structure and ground state.", "Another structure of this formula, one from Alexandria in space group C2/m, lies 18 meV per atom below the crystal."]}, "run_times": {"this_property": ["r²SCAN single point, 2 runs (9 atoms): 4 s (49 k-points) and 13 s (169 k-points) on 4 vCPUs.", "r²SCAN single point with band energies, 2 runs (9 atoms, 49 k-points): 6 s (bands at 28 k-points) and 9 s (bands at 3 k-points) on 4 vCPUs.", "r²SCAN+SOC single point with band energies (9 atoms, 49 k-points, with a search for the band edges over many further k-points): 9 s on 16 vCPUs (Intel Xeon).", "Together these used 4.5 vCPU-minutes."]}}